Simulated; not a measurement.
{"formula": "Na2PdCl4", "space_group": "P4/ncc", "property": "relaxed structure and formation energy", "method": {"name": "r²SCAN", "program": "our DFT code", "known_error": "On oxides and halides in our tests, it missed measured formation enthalpies by 0.07 eV per atom and volumes by 1% on average. Its competing phases and elements may have used any of our builds. Put on one zero, their energies agreed within 0.13 meV per atom in nine of ten, but about one magnetic run in fifty ended in another state."}, "notes": ["A learned potential took the relaxation's first steps, and DFT finished it. No distortion of lower symmetry was looked for, except any that an order of spins or orbitals brings, so the crystal may be unstable against one.", "The hull is built from a list of measured and predicted phases of these elements, in the same method. Most of those were relaxed by a learned potential and then loosely by DFT, which in a few left the potential's cell as it was.", "In our tests the cohesive energies of 22 transition metals missed by 0.4 eV per atom on average, and a compound carries its elements' errors in proportion.", "The formation energy is relative to bcc Na, fcc Pd (ferromagnetic in r²SCAN, unlike the real metal; the moments lower that metal by about 10 meV per Pd atom) and Cl₂ molecules.", "In our tests on compounds of Rh, Ir, Pd, Pt or Au with oxygen or a halogen, the gap in r²SCAN was typically 30 to 50% narrower than HSE06's, which may itself be too wide."], "values": {"formation_energy_eV_per_atom": -1.488, "energy_above_hull_meV_per_atom": 0, "cohesive_energy_eV_per_atom": 3.12, "band_gap_eV": 1.46, "gap_is_direct": true, "least_direct_gap_eV": 1.46, "density_g_per_cm3": 2.85, "volume_Å3_per_atom": 24.47, "magnetic_order": "none", "dimensions_of_bonding": 3, "is_polar": false, "nearest_neighbours_Å": {"Pd–Cl": 2.32, "Na–Cl": 2.79}, "neighbours": {"Na": "6 Cl (2 at 2.79 and 4 at 2.81 Å)", "Pd": "4 Cl at 2.32 Å [PdCl₄ square]", "Cl": "1 Pd at 2.32 Å and 3 Na (1 at 2.79 and 2 at 2.81 Å)"}, "shortest_distances_of_other_pairs_Å": {"Pd–Pd": 3.72, "Na–Pd": 3.74}, "lowest_mixture_of_other_formulas": [{"formula": "NaCl", "space_group": "Fm-3m", "share_of_atoms": 0.571, "formation_energy_eV_per_atom": -2.098, "structure_is_from": "the Materials Project"}, {"formula": "PdCl2", "space_group": "R-3", "share_of_atoms": 0.429, "formation_energy_eV_per_atom": -0.67, "structure_is_from": "the Materials Project"}], "energy_above_that_mixture_meV_per_atom": -2}, "measured": ["Measured at an unlisted temperature: a = 9.584 Å and c = 7.486 Å (Schröder and Keller, Journal of the Less-Common Metals 153, 35, 1989; COD 1530730). The relaxed volume is 0.4% smaller. In the measured cell, the relaxed fractional coordinates put every atom within 0.03 Å of its measured place.", "Measured: volume 24.56 Å³/atom (diffraction)."], "structure": {"origin_choice": 2, "cell": {"a": 9.597, "c": 7.437}, "sites": [["Na", "8f", 0.0571, 0.9429, 0.25], ["Pd", "4c", 0.25, 0.25, 0.0663], ["Cl", "16g", 0.0144, 0.1947, 0.0707]], "relaxed_in": "r²SCAN", "before_relaxation": {"source": "a measured one from the Crystallography Open Database", "space_group": "P4/ncc", "origin_choice": 2, "cell": {"a": 9.584, "c": 7.486}, "sites": [["Na", "8f", 0.0572, 0.9428, 0.25], ["Pd", "4c", 0.25, 0.25, 0.0648], ["Cl", "16g", 0.0152, 0.1967, 0.0686]]}}, "notes_on_the_results": {"notes": ["Through its 6 Cl, Na shares edges with 2 Na and 2 Pd, and corners with 8 Na (Na–Cl–Na 123 to 138°) and 2 Pd. Through its 4 Cl, Pd shares edges with 4 Na, and corners with 4 Na.", "Only estimates put some other structures of this formula higher, so one may still be lower. They rest on stored DFT results in ABINIT's r²SCAN, shifted by a fit to the scale of our DFT code's r²SCAN. Only the shift depends on structures that a learned potential relaxed. The nearest is in space group P4/mmm, and is estimated to lie about 25 meV per atom higher.", "The relaxed crystal is itself among the listed phases, one from the Materials Project, and the Materials Project or the COD lists a sample in its space group.", "No moments survive from a start with parallel spins.", "The band gap is direct, at Γ. The valence bands are as high at M, to within 0.01 eV."]}, "run_times": {"relaxation_and_ground_state": ["Our DFT code, r²SCAN single point, 2 runs (28 atoms): 24 s (54 k-points) and 27 s (3×3×3 k-mesh, spin-polarised) on 4 vCPUs (AMD EPYC).", "Our DFT code, r²SCAN relaxation (28 atoms, 3×3×3 k-mesh, 4 steps): 11 s on 16 vCPUs (AMD EPYC).", "Our DFT code, r²SCAN single point with band energies, 2 runs (28 atoms, 3×3×3 k-mesh): 11 s (bands at 14 k-points) and 13 s (bands at 32 k-points) on 16 vCPUs (AMD EPYC).", "Together these used 13 vCPU-minutes."]}}